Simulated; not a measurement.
{"material": "amorphous SiO₂/largely crystalline HfO₂ with an oxide layer of 75% Ge and 25% Pr", "family": "dipole layers between amorphous silica and largely crystalline hafnia", "design": {"dopant": "Ge", "codopant": "Pr", "share": 25}, "added_cations_1e14_per_cm2": {"Ge": 5.44, "Pr": 1.81}, "method": "Learned potentials made this structure. NEP89 quenched the two films, and PET-MAD relaxed them, and then, with every mass set to 25 u, melted the middle of the stack at 5000 K, held it at 3200 K for 4.5 ps, cooled it to 1400 K in 9 ps and then to 100 K, and relaxed it. r²SCAN in our DFT code at 500 eV (PAW, Γ point, dipole correction) then relaxed it for up to 12 steps, towards 0.12 eV/Å. Atoms tagged 0 stayed where the potentials put them, and those tagged 2 moved as one body. The undoped stacks' and crystalline oxides' values were calculated beforehand in our DFT code, with the same PAW files. A threshold shift is the vacuum step of a blank, which is the same stack with a layer of HfO₂, less this stack's. The learned potential is poor for open 4f shells, so it melted La in place of Pr, and only the DFT relaxation tells the two apart. There Pr is trivalent, with its 4f electrons held in the core, so their levels are left out of the gap.", "check_against_measurements": "This method missed its check: for six elements, differences between mean shifts were 0.32 V off, where 0.25 was allowed and predicting no change gives 0.44. That supports a large change's direction, and not its size. The other quantities are unchecked. No measured shift was compared for Ge. No measured shift was compared for Pr.", "limits": "There is no silicon channel, gate metal or fixed charge, and the layer was put at the interface by hand. The potentials have no explicit long-range electrostatics. PET-MAD's energies favour large dipoles more than r²SCAN's do, so it probably exaggerates differences between layers. The slab's free faces can set its gap. The melt's height is fixed by an assumed volume for each oxide, which the added thickness mostly repeats.", "note": "This is one small glass. Its step scatters from glass to glass by 0.6 to 1.2 V, depending on the layer, so only the mean of many is a prediction. A state's shares are as our DFT code divides it among the atoms, and another division would give other shares.", "caution": "Some of these results are doubtful; see the notes after them.", "zero_of_the_shifts": "The blank only adds HfO₂ to HfO₂, which should shift nothing, yet its vacuum step lies 0.26 ± 0.05 V from that of the stack with no layer, for an unknown cause. So the zero of these shifts is unsure by about that much, and those from the blank were mostly more negative than the measured ones. This layer's mean shift is negative from the blank and positive from the stack with no layer, so the calculation doesn't show which way it moves a threshold.", "threshold_shift_of_all_cells_V": {"mean": -0.194, "standard_error": 0.071, "cells": 126, "mean_from_the_stack_with_no_layer": 0.079}, "r2SCAN": {"vacuum_step_hafnia_less_silica_eV": -2.085, "slab_gap_eV": 3.726, "highest_filled_state_shares": {"O": 0.94, "Si": 0.01, "Hf": 0.0, "Pr": 0.02, "Ge": 0.03}, "lowest_empty_state_shares": {"O": 0.41, "Si": 0.0, "Hf": 0.57, "Pr": 0.0, "Ge": 0.02}, "threshold_shift_V": 0.983, "largest_force_left_eV_per_angstrom": 0.209, "dopants": {"Ge": {"effective_coordination_number": 3.94, "oxygen_bond_angstrom": 1.752, "share_of_its_oxygens_on_Si": 0.1, "share_of_its_oxygens_on_Hf": 0.6}, "Pr": {"effective_coordination_number": 6.02, "oxygen_bond_angstrom": 2.416, "share_of_its_oxygens_on_Si": 0.4, "share_of_its_oxygens_on_Hf": 0.3}}, "Si_O_Si_bridges": 46, "oxygens_on_one_Si": 4, "O_O_bonds": 0}, "structure_from_the_learned_potentials": {"cell_angstrom": [10.5, 10.5, 29.0], "elements": "O Si O Si O O Si Si O Si O Si O O O O Si O O O O Si Si O O O Si O O O O O Si O O O O Si O O O O Si O O Si Si Si O O O Si O O Si O O O O O O Si Si O O O O O Si Si Si Si O O O O O Hf O Hf O Hf O O O O Hf O O O Hf O O O Hf Hf O O O O O Hf O O O Hf O O O O O Hf Hf Hf Hf Hf Hf O O Hf O O O O Hf Hf O Hf O O Hf O Hf O O O O Hf Hf Hf O O O O Pr O Ge O O Ge O O Ge O Ge O O O O O Ge O O O Ge O Pr", "tags": "11000111100000111010100001100110101010001001010000001100100111111111110012121112111122121221121111122122122212211212212221221212222211112212121111111111111111111111111", "positions_angstrom": [[2.085, 10.453, 13.187], [6.837, 2.568, 11.135], [5.775, 4.204, 5.409], [0.482, 7.724, 6.052], [7.397, 4.171, 7.419], [2.802, 3.559, 9.788], [5.752, 10.406, 10.723], [2.383, 8.961, 12.444], [6.444, 3.804, 12.127], [7.151, 4.893, 5.972], [1.87, 5.605, 8.287], [2.647, 4.184, 8.298], [4.549, 8.046, 6.31], [10.038, 4.964, 7.283], [6.896, 2.781, 9.514], [6.149, 5.613, 10.477], [5.889, 6.968, 9.718], [0.224, 9.252, 5.508], [7.308, 7.788, 9.732], [6.677, 8.81, 7.423], [5.776, 1.362, 11.416], [1.114, 0.074, 5.96], [10.056, 5.0, 5.652], [2.691, 8.866, 8.213], [0.391, 0.531, 7.328], [1.495, 4.896, 11.624], [2.734, 3.865, 11.382], [0.072, 7.45, 7.628], [1.223, 1.496, 5.179], [10.242, 5.909, 9.825], [0.147, 1.306, 12.089], [8.544, 4.627, 5.148], [3.446, 8.953, 9.677], [0.797, 4.043, 5.172], [4.064, 4.652, 11.75], [3.434, 2.932, 5.463], [6.944, 10.322, 9.628], [5.918, 7.465, 6.941], [4.088, 4.281, 7.562], [10.306, 6.548, 5.17], [6.221, 8.618, 14.29], [8.363, 1.619, 7.513], [0.286, 5.98, 8.308], [2.437, 2.511, 12.278], [2.669, 10.062, 6.014], [5.569, 5.161, 11.9], [9.507, 0.617, 8.136], [7.537, 9.067, 8.768], [5.611, 6.534, 8.233], [2.092, 7.518, 6.0], [8.942, 9.605, 8.24], [4.738, 3.371, 6.366], [8.297, 2.059, 11.577], [9.839, 0.996, 9.651], [7.131, 2.637, 7.903], [1.788, 3.089, 7.425], [10.292, 3.371, 10.34], [5.706, 2.26, 7.136], [6.842, 6.506, 6.004], [5.635, 6.566, 12.749], [5.988, 9.206, 11.802], [9.755, 1.96, 10.914], [5.415, 8.191, 12.943], [4.482, 7.736, 10.076], [0.139, 10.239, 18.441], [1.261, 7.974, 12.946], [2.318, 9.046, 10.824], [4.366, 10.277, 9.872], [1.45, 1.442, 13.008], [10.42, 4.836, 11.049], [1.808, 2.898, 5.788], [3.081, 8.616, 6.648], [3.84, 0.741, 18.185], [1.989, 9.053, 23.848], [7.304, 2.947, 18.019], [5.489, 9.05, 23.844], [5.366, 5.596, 19.975], [0.166, 6.743, 19.785], [8.98, 7.995, 19.3], [3.74, 2.653, 23.41], [1.738, 2.728, 19.712], [3.786, 1.93, 19.851], [5.478, 0.319, 20.152], [3.834, 8.526, 13.015], [3.742, 4.123, 22.019], [7.241, 4.121, 22.028], [5.711, 4.176, 18.33], [1.998, 6.61, 23.793], [3.804, 8.548, 18.49], [0.239, 4.126, 22.032], [7.239, 2.648, 23.415], [9.207, 7.835, 16.616], [1.972, 0.543, 16.558], [8.989, 6.609, 23.8], [3.712, 6.947, 19.733], [0.134, 1.41, 19.712], [9.14, 2.798, 19.75], [5.739, 8.117, 19.841], [4.342, 7.195, 15.752], [1.993, 3.801, 23.84], [7.243, 1.396, 21.829], [5.495, 9.662, 18.431], [3.748, 6.651, 21.834], [0.232, 1.4, 21.834], [2.042, 5.561, 20.211], [5.492, 5.24, 22.316], [0.237, 9.371, 22.034], [7.242, 6.649, 21.838], [1.676, 8.057, 19.64], [3.738, 9.371, 22.028], [8.987, 3.8, 23.848], [8.938, 4.203, 18.205], [1.927, 4.242, 18.38], [3.741, 7.902, 23.421], [2.105, 9.659, 18.448], [0.239, 7.904, 23.428], [8.989, 5.241, 22.324], [2.071, 0.302, 20.176], [5.491, 1.357, 23.78], [7.24, 7.901, 23.424], [3.738, 1.396, 21.828], [8.941, 0.294, 20.253], [7.242, 9.368, 22.03], [5.491, 6.607, 23.794], [8.881, 9.444, 17.764], [0.238, 2.653, 23.418], [7.334, 5.528, 18.224], [5.49, 10.485, 22.311], [0.241, 6.652, 21.842], [8.987, 9.052, 23.852], [1.988, 10.488, 22.317], [5.487, 3.799, 23.841], [7.271, 6.859, 19.729], [9.559, 6.717, 14.307], [5.683, 2.797, 19.949], [8.95, 5.516, 20.215], [1.988, 1.361, 23.785], [8.988, 10.488, 22.318], [7.36, 1.617, 19.695], [1.992, 5.242, 22.318], [1.897, 8.535, 16.753], [8.986, 1.358, 23.791], [9.189, 4.745, 16.228], [4.046, 1.987, 15.194], [0.66, 4.814, 14.144], [9.752, 0.085, 16.044], [2.786, 7.037, 16.475], [4.876, 9.946, 16.358], [9.599, 4.909, 12.379], [3.762, 0.742, 16.32], [0.204, 5.371, 18.327], [3.092, 6.053, 17.941], [8.645, 6.339, 15.714], [10.47, 2.435, 17.547], [0.43, 1.406, 16.165], [5.024, 4.213, 16.478], [2.163, 3.608, 16.528], [7.331, 0.186, 18.196], [3.041, 4.516, 14.165], [6.926, 6.299, 15.561], [3.649, 3.723, 15.521], [1.516, 6.435, 15.497], [3.798, 3.607, 18.731], [6.703, 8.362, 17.324], [5.987, 7.764, 15.797], [0.866, 2.006, 14.497], [0.307, 8.552, 14.851]]}, "structure_after_r2SCAN": {"cell_angstrom": [10.5, 10.5, 29.0], "elements": "O Si O Si O O Si Si O Si O Si O O O O Si O O O O Si Si O O O Si O O O O O Si O O O O Si O O O O Si O O Si Si Si O O O Si O O Si O O O O O O Si Si O O O O O Si Si Si Si O O O O O Hf O Hf O Hf O O O O Hf O O O Hf O O O Hf Hf O O O O O Hf O O O Hf O O O O O Hf Hf Hf Hf Hf Hf O O Hf O O O O Hf Hf O Hf O O Hf O Hf O O O O Hf Hf Hf O O O O Pr O Ge O O Ge O O Ge O Ge O O O O O Ge O O O Ge O Pr", "tags": "11000111100000111010100001100110101010001001010000001100100111111111110012121112111122121221121111122122122212211212212221221212222211112212121111111111111111111111111", "positions_angstrom": [[2.015, 10.491, 13.213], [6.815, 2.595, 11.138], [5.775, 4.204, 5.409], [0.482, 7.724, 6.052], [7.397, 4.171, 7.419], [2.821, 3.59, 9.806], [5.721, 10.428, 10.706], [2.323, 8.992, 12.474], [6.43, 3.844, 12.127], [7.151, 4.893, 5.972], [1.87, 5.605, 8.287], [2.647, 4.184, 8.298], [4.549, 8.046, 6.31], [10.038, 4.964, 7.283], [6.904, 2.798, 9.518], [6.056, 5.661, 10.516], [5.853, 6.999, 9.716], [0.224, 9.252, 5.508], [7.288, 7.795, 9.736], [6.677, 8.81, 7.423], [5.756, 1.385, 11.404], [1.114, 0.074, 5.96], [10.056, 5.0, 5.652], [2.691, 8.866, 8.213], [0.391, 0.531, 7.328], [1.489, 4.967, 11.58], [2.722, 3.907, 11.393], [0.072, 7.45, 7.628], [1.223, 1.496, 5.179], [10.217, 5.93, 9.806], [0.131, 1.332, 12.105], [8.544, 4.627, 5.148], [3.396, 8.968, 9.695], [0.797, 4.043, 5.172], [4.027, 4.684, 11.872], [3.434, 2.932, 5.463], [6.901, 10.326, 9.601], [5.918, 7.465, 6.941], [4.088, 4.281, 7.562], [10.306, 6.548, 5.17], [6.052, 8.885, 14.284], [8.363, 1.619, 7.513], [0.286, 5.98, 8.308], [2.414, 2.58, 12.315], [2.669, 10.062, 6.014], [5.541, 5.209, 11.958], [9.507, 0.617, 8.136], [7.537, 9.067, 8.768], [5.611, 6.534, 8.233], [2.092, 7.518, 6.0], [8.942, 9.605, 8.24], [4.738, 3.371, 6.366], [8.267, 2.069, 11.604], [9.828, 1.032, 9.653], [7.131, 2.637, 7.903], [1.788, 3.089, 7.425], [10.238, 3.414, 10.431], [5.706, 2.26, 7.136], [6.842, 6.506, 6.004], [5.631, 6.624, 12.82], [5.954, 9.216, 11.772], [9.723, 1.973, 10.935], [5.369, 8.257, 12.95], [4.439, 7.755, 10.065], [-0.056, 10.788, 18.714], [1.231, 8.017, 13.092], [2.254, 9.028, 10.851], [4.302, 10.3, 9.91], [1.413, 1.523, 13.044], [10.383, 4.904, 11.058], [1.808, 2.898, 5.788], [3.081, 8.616, 6.648], [3.824, 1.373, 18.425], [1.86, 9.654, 24.187], [7.108, 3.351, 18.176], [5.361, 9.652, 24.183], [5.263, 6.217, 20.279], [-0.011, 7.138, 20.053], [8.898, 8.412, 19.414], [3.611, 3.255, 23.749], [1.568, 3.172, 19.784], [3.722, 2.459, 20.137], [5.349, 0.879, 20.43], [3.778, 8.538, 12.991], [3.614, 4.724, 22.358], [7.113, 4.723, 22.367], [5.628, 4.686, 18.593], [1.869, 7.211, 24.131], [3.686, 9.194, 19.104], [0.11, 4.727, 22.37], [7.11, 3.25, 23.753], [9.268, 8.253, 16.749], [1.821, 1.11, 16.91], [8.86, 7.21, 24.138], [3.53, 7.442, 20.052], [0.002, 1.865, 20.081], [9.074, 3.256, 19.785], [5.962, 8.725, 19.836], [4.351, 7.596, 16.1], [1.864, 4.403, 24.179], [7.115, 1.998, 22.167], [5.435, 10.214, 18.617], [3.619, 7.252, 22.173], [0.103, 2.001, 22.172], [1.904, 6.102, 20.518], [5.363, 5.841, 22.655], [0.108, 9.973, 22.373], [7.114, 7.251, 22.176], [1.41, 8.54, 19.816], [3.609, 9.972, 22.366], [8.859, 4.402, 24.187], [8.857, 4.429, 18.004], [1.847, 4.77, 18.618], [3.612, 8.503, 23.76], [1.912, 10.156, 18.768], [0.11, 8.506, 23.766], [8.861, 5.842, 22.663], [1.948, 0.812, 20.496], [5.362, 1.958, 24.119], [7.111, 8.503, 23.763], [3.61, 1.997, 22.167], [8.804, 0.855, 20.646], [7.113, 9.97, 22.368], [5.362, 7.208, 24.132], [8.749, 9.84, 17.884], [0.109, 3.254, 23.757], [7.315, 5.914, 18.502], [5.362, 11.086, 22.65], [0.113, 7.253, 22.181], [8.859, 9.654, 24.191], [1.859, 11.09, 22.656], [5.358, 4.4, 24.18], [7.22, 7.254, 20.02], [9.497, 7.317, 14.344], [5.623, 3.355, 20.234], [8.843, 6.115, 20.662], [1.859, 1.962, 24.124], [8.859, 11.09, 22.656], [7.26, 2.128, 19.963], [1.864, 5.843, 22.657], [1.973, 9.116, 16.991], [8.857, 1.959, 24.13], [9.158, 5.259, 16.205], [3.946, 2.452, 15.444], [0.816, 5.706, 13.906], [9.701, 0.366, 16.173], [2.755, 7.565, 16.734], [4.62, 10.378, 16.614], [9.604, 5.187, 12.384], [3.601, 1.259, 16.612], [-0.015, 5.675, 18.644], [2.973, 6.63, 18.238], [8.639, 6.861, 15.771], [10.116, 2.928, 17.27], [0.298, 1.752, 16.2], [4.881, 4.695, 16.771], [2.12, 4.081, 16.821], [7.294, 0.666, 18.525], [3.01, 4.943, 14.351], [6.912, 6.792, 15.771], [3.546, 4.183, 15.759], [1.458, 6.961, 15.789], [3.699, 4.236, 19.181], [6.722, 9.107, 17.241], [5.948, 8.25, 15.903], [0.878, 2.052, 14.521], [0.376, 9.008, 15.063]]}, "notes_on_the_results": {"known_limit": "Where our DFT code holds a lanthanide's 4f shell in the core, it uses pslibrary's PAW files with an added f projector. That projector was set by agreement with VASP, so a repeat in VASP isn't wholly independent. "}, "run_times": ["melt and quench of 2 cells with the learned potential PET-MAD, 64 runs (167 atoms): 2,354 to 7,652 s each on 4 vCPUs (AMD EPYC, Intel Xeon).", "r²SCAN relaxation in our DFT code, 128 runs (167 atoms): 115 to 1,089 s each on 16 vCPUs (AMD EPYC, Intel Xeon).", "HSE06 single point in our DFT code, 4 runs (167 atoms): 449 to 905 s each on 16 vCPUs (AMD EPYC, Intel Xeon)."]}